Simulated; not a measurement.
{"formula": "Fr2AgGa3F12", "space_group": "R-3m", "property": "electric field gradients and quadrupole couplings", "method": {"name": "r²SCAN", "program": "dft", "known_error": "In our tests on 74 crystals, 83 quadrupole couplings of various elements lay typically 10% from the measured ones, and within 25% four times in five, though small ones can be far off."}, "notes": ["The gradients are for atoms at rest. Vzz is the tensor's principal value of largest size. A coupling is the size of eQVzz/h, for the isotope's tabulated quadrupole moment Q (Stone, IAEA, INDC(NDS)-0833, 2021). A site's number counts its element's sites in the structure's order.", "We haven't compared a gradient at Fr with measurement, so the known error doesn't cover it.", "The values leave out spin–orbit coupling.", "The remaining notes are on the crystal's structure and ground state.", "Nearly all the compounds of Fr from which the hull is built are copies of like elements' compounds, so a missing competing phase is likelier than usual.", "r²SCAN puts Cu's and Ag's filled d levels too high, so such a compound's gap is typically 1 to 2 eV too narrow, and can close."], "structure": {"cell": {"a": 7.369, "c": 18.659}, "sites": [["Fr", "6c", 0, 0, 0.3829], ["Ag", "3a", 0, 0, 0], ["Ga", "9d", 0.5, 0, 0.5], ["F", "18h", 0.1269, 0.8731, 0.1671], ["F", "18h", 0.1678, 0.8322, 0.735]], "relaxed_in": "r²SCAN", "starting_structure": "a guess, made by putting other elements into another crystal's structure, with its cell estimated from like compounds, by learned potentials and a fit to DFT's volumes"}, "values": {"sites": {"Fr": {"Vzz_1e21_V_per_m2": -5.29, "asymmetry": 0.0}, "Ag": {"Vzz_1e21_V_per_m2": 2.66, "asymmetry": 0.0}, "Ga": {"Vzz_1e21_V_per_m2": -8.3, "asymmetry": 0.06, "Vzz_axis": "along c (towards a neighbouring F)", "isotope": "69Ga", "quadrupole_coupling_size_MHz": 34.3, "highest_NQR_line_MHz": 17.2}, "F1": {"Vzz_1e21_V_per_m2": 12.3, "asymmetry": 0.34}, "F2": {"Vzz_1e21_V_per_m2": 10.2, "asymmetry": 0.22}}}, "ground_state": {"method": "r²SCAN", "program": "dft", "energy_above_hull_meV_per_atom": 0, "magnetic_order": "none"}, "notes_on_the_results": {"notes": ["Among the atoms of Ga, Vzz lies along 3 different directions.", "By Löwdin's projections, Ga's p orbital along the axis of Vzz holds 0.38 electrons, and the two across it 0.37 each on average. These counts move charge from anions to cations, so they compare only between sites with like neighbours, and to about 0.03 electron. In our tests an imbalance of under 0.2 electron followed the gradient poorly."]}, "run_times": {"this_property": ["r²SCAN single point with electric field gradients (18 atoms, 5×5×5 k-mesh): 22 s on 4 vCPUs (Intel Xeon).", "r²SCAN single point (18 atoms, 5×5×5 k-mesh): 31 s on 4 vCPUs (Intel Xeon).", "Together these used 3.5 vCPU-minutes."]}}